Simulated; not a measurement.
{"formula": "AgPdO2", "space_group": "C2/m", "property": "elastic stiffness", "method": {"name": "r²SCAN, from the stresses under strains of about 1% with the atoms relaxed, at 0 K", "program": "dft", "known_error": "In our tests of r²SCAN on semiconductors and insulators without moments, the bulk modulus was typically 6% from the measured one (167 crystals), and the shear modulus 4%, mostly too high (57). The strained cells have tetrahedra with Blöchl's correction."}, "notes": ["The constants are the independent ones, in Voigt's notation, with x along a and y in the plane of a and b.", "The first three moduli are a polycrystal's, as Hill's means of Reuss's and Voigt's bounds, and they give the sound speeds and the Debye temperature. The hydrostatic bulk modulus is a single crystal's, in the limit of zero pressure. The minimum conductivity is Cahill's estimate of what vibrations alone would carry in the same solid fully disordered, at high temperature, and isn't the crystal's.", "An elastically stable crystal can still have unstable vibrations.", "The remaining notes are on the crystal's structure and ground state.", "r²SCAN puts Cu's and Ag's filled d levels too high, so such a compound's gap is typically 0.8 to 1.5 eV too narrow, and can close."], "caution": "Some of these results are doubtful; see the notes after them.", "values": {"bulk_modulus_GPa": 81.0, "shear_modulus_GPa": 27.7, "young_modulus_GPa": 74.6, "poisson_ratio": 0.35, "elastically_stable": true, "elastic_constants_GPa": {"C11": 270, "C12": 89.9, "C13": 96.1, "C22": 215, "C23": 44.0, "C33": 97.7, "C44": 36.8, "C55": 26.8, "C66": 22.4, "C15": 14.4, "C25": 0.9, "C35": -28.6, "C46": -13.3}, "density_g_per_cm3": 7.52, "hydrostatic_bulk_modulus_GPa": 46.2, "bulk_modulus_bounds_GPa": [46.2, 116], "shear_modulus_bounds_GPa": [14.7, 40.7], "universal_anisotropy_index": 10, "bulk_over_shear_modulus": 2.92, "young_moduli_along_x_y_z_GPa": [76.3, 182, 19.6], "linear_compressibilities_along_x_y_z_per_TPa": [-8.99, 2.52, 28.1], "longitudinal_sound_speed_km_per_s": 3.96, "transverse_sound_speed_km_per_s": 1.92, "mean_sound_speed_km_per_s": 2.16, "debye_temperature_K": 269, "minimum_lattice_thermal_conductivity_W_per_m_K": 0.76}, "structure": {"cell": {"a": 13.091, "b": 3.027, "c": 6.171, "beta": 117.21}, "sites": [["Ag", "4i", 0.2273, 0, 0.7821], ["Pd", "2a", 0, 0, 0], ["Pd", "2d", 0, 0.5, 0.5], ["O", "4i", 0.0545, 0, 0.7426], ["O", "4i", 0.3935, 0, 0.8225]], "relaxed_in": "r²SCAN", "starting_structure": "a calculated one from the Alexandria database"}, "ground_state": {"method": "r²SCAN", "program": "dft", "energy_above_hull_meV_per_atom": 31, "magnetic_order": "none"}, "notes_on_the_results": {"notes": ["The crystal is so anisotropic that its polycrystal's moduli are only a rough guide.", "The remaining notes are on the crystal's structure and ground state.", "The crystal lies 31 meV per atom above another structure of this formula, one from the Materials Project in space group P2/m."]}, "run_times": {"this_property": ["r²SCAN relaxation in a fixed cell for the elastic constants, 8 runs (8 atoms, 5,324 k-points): from 52 s (4 steps) to 3.1 min (5 steps) on 16 vCPUs (Intel Xeon), summing to 13 min."]}}